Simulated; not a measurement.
{"formula": "Y6NiIn2", "space_group": "P-62m", "property": "orbital make-up of the electronic states", "method": {"name": "r²SCAN, with Löwdin's projections of the states", "program": "our DFT code", "known_error": "In our tests on 61 crystals, our DFT code and VASP agreed within 0.05 eV on a centre and 1 point on a share nine times in ten, but another choice of orbitals often changes a share by 10 to 60% of itself, and typically moves a centre by 0.1 eV, or by 0.3 for an early metal's d and 0.7 for a metal's p."}, "notes": ["Our DFT code projects the states on free atoms' orbitals, made orthogonal by Löwdin's method, and our own script averages over energy, so counts and shares are approximate.", "A shell's centre is the mean energy of the middle 80% of its filled states, over all its element's atoms, and its marks are the means around their 10% and 90% points. Its count includes its share of the bonds, so a formally empty shell has one too.", "Energies are from the Fermi level, and states are counted down to −12 eV, or −17 for Y 4d, In 5s and In 5p. A shell may have gaps between its marks, so its centre is a mean and needn't be a level. Weight in a distant band can pull a mark far out, and the centre too.", "Densities of states are of both spins, and are converged to about 5%, except beside narrow peaks and in dips. Those at the Fermi level are averaged over about 0.1 eV, so beside a steep edge they take in its tail.", "The rest of the states lies in shells that aren't named, such as most elements' outer s, or in no orbital, as between the atoms. Most metals' empty p shells aren't projected on, so their neighbours' counts and shares take in part of that weight.", "The d shell of Y is wide enough to take in part of the neighbours' states, so its weight in the filled states and at the Fermi level can be too high.", "These states are calculated without spin–orbit coupling, which would split In 5p.", "The remaining notes are on the crystal's structure and ground state.", "r²SCAN can give a metal moments that are too large, or that the real one lacks, and can choose the wrong order."], "values": {"filled_shells": {"Y 4d": {"electrons_per_atom": 2.0, "centre_eV": -1.3, "lower_mark_eV": -3.6, "upper_mark_eV": -0.2}, "Ni 3d": {"electrons_per_atom": 8.8, "centre_eV": -1.9, "lower_mark_eV": -2.3, "upper_mark_eV": -1.4}, "In 5s": {"electrons_per_atom": 1.2, "centre_eV": -5.52, "lower_mark_eV": -6.5, "upper_mark_eV": -3.2}, "In 5p": {"electrons_per_atom": 2.6, "centre_eV": -1.52, "lower_mark_eV": -3.4, "upper_mark_eV": -0.4}}, "states_at_the_fermi_level_per_eV_per_atom": 0.72, "mean_states_per_eV_per_atom_in_ranges_from_the_fermi_level": {"−1.5 to 0 eV": 0.92, "−0.3 to 0 eV": 0.87, "0 to 0.3 eV": 0.63, "0 to 1.5 eV": 0.92}, "shares_at_the_fermi_level_percent": {"Y 4d": 72, "In 5p": 12, "Ni 3d": 4, "In 5s": 1, "the rest": 12}, "states_at_the_fermi_level_per_eV_per_atom_of_its_element": {"Y 4d": 0.78, "Ni 3d": 0.26, "In 5s": 0.019, "In 5p": 0.39}}, "structure": {"cell": {"a": 8.721, "c": 3.792}, "sites": [["Y", "3f", 0.4032, 0, 0], ["Y", "3g", 0.7629, 0, 0.5], ["Ni", "1a", 0, 0, 0], ["In", "2d", "1/3", "2/3", 0.5]], "relaxed_in": "r²SCAN", "starting_structure": "a calculated one from the Alexandria database"}, "ground_state": {"method": "r²SCAN", "program": "our DFT code", "energy_above_hull_meV_per_atom": 16, "magnetic_order": "ferromagnetic"}, "notes_on_the_results": {"notes": ["Within 1.5 eV of the Fermi level the density of states, per eV and atom and averaged over about 0.1 eV, is highest (1.29) at −0.75 eV. It stays above half of that from −2.63 to +0.13 eV, which reaches beyond those 1.5 eV. Within 1.5 eV of the Fermi level it is lowest (0.58) at +0.20 eV."]}, "run_times": {"this_property": ["Our DFT code, r²SCAN single point with density of states (9 atoms, 225 k-points, 1,377-point k-mesh for the density of states, spin-polarised): 67 s on 16 vCPUs (AMD EPYC)."]}}